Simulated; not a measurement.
{"formula": "Ag3Pd3IrO8", "space_group": "C2/m", "property": "electric field gradients and quadrupole couplings", "method": {"name": "r²SCAN", "program": "dft", "known_error": "These runs use the DFT code's usual PAW data, as the ground state did."}, "notes": ["The gradients are for atoms at rest. Vzz is the tensor's principal value of largest size. A coupling is the size of eQVzz/h, for the isotope's tabulated quadrupole moment Q (Stone, IAEA, INDC(NDS)-0833, 2021). A site's number counts its element's sites in the structure's order.", "Spin–orbit coupling is left out, which can move the gradients at and beside Ir. In our tests it moved some heavy elements' by next to nothing, and Bi's in Bi₂Se₃ by over half.", "The gradients are those of the magnetic state, whose order, uneven filling of the orbitals or slight distortion can give a site a gradient or an asymmetry that the structure's symmetry forbids. Where it makes a site's atoms differ, the largest is given. An NQR line leaves out the hyperfine field of that order, which would split it.", "The gradient at Ir depends on how its open d shell is filled, which spin–orbit coupling, left out here, can change. In our tests on four salts of Fe with nearly degenerate d orbitals, the splittings were mostly 1.6 to 3 times too large.", "The remaining notes are on the crystal's structure and ground state.", "Without a U, r²SCAN can turn an insulating oxide or halide with moments into a metal.", "The magnetic orders were compared without spin–orbit coupling, which is strong on Ir, and can change which is lowest.", "r²SCAN can give a metal moments that are too large, or that the real one lacks, and can choose the wrong order."], "caution": "Some of these results are doubtful; see the notes after them.", "values": {"sites": {"Ag1": {"Vzz_1e21_V_per_m2": 6.03, "asymmetry": 0.41}, "Ag2": {"Vzz_1e21_V_per_m2": -13.9, "asymmetry": 0.81}, "Pd1": {"Vzz_1e21_V_per_m2": null}, "Pd2": {"Vzz_1e21_V_per_m2": null}, "Ir": {"Vzz_1e21_V_per_m2": -17.7, "asymmetry": 0.84, "Vzz_axis": "along b", "isotope": "191Ir", "quadrupole_coupling_size_MHz": 350, "highest_NQR_line_MHz": 194}, "O1": {"Vzz_1e21_V_per_m2": -6.46, "asymmetry": 0.67, "isotope": "17O", "quadrupole_coupling_size_MHz": 4.0, "highest_NQR_line_MHz": 1.12}, "O2": {"Vzz_1e21_V_per_m2": -7.9, "asymmetry": 0.62, "isotope": "17O", "quadrupole_coupling_size_MHz": 4.89, "highest_NQR_line_MHz": 1.38}, "O3": {"Vzz_1e21_V_per_m2": -7.24, "asymmetry": 0.65, "isotope": "17O", "quadrupole_coupling_size_MHz": 4.48, "highest_NQR_line_MHz": 1.26}}}, "structure": {"cell": {"a": 12.416, "b": 6.068, "c": 6.153, "beta": 117.35}, "sites": [["Ag", "2a", 0, 0, 0], ["Ag", "4f", 0.25, 0.25, 0.5], ["Pd", "2d", 0, 0.5, 0.5], ["Pd", "4e", 0.25, 0.25, 0], ["Ir", "2c", 0, 0, 0.5], ["O", "4i", 0.1466, 0, 0.8069], ["O", "4i", 0.3251, 0, 0.237], ["O", "8j", 0.0561, 0.2459, 0.3638]], "relaxed_in": "r²SCAN", "starting_structure": "a calculated one from the Alexandria database"}, "ground_state": {"method": "r²SCAN", "program": "dft", "energy_above_hull_meV_per_atom": 76, "magnetic_order": "antiferromagnetic"}, "notes_on_the_results": {"notes": ["In 10²¹ V/m², Vzz comes out as −5.1 (asymmetry 0.24) at Pd1 and −11.4 (asymmetry 0.46) at Pd2. That isn't given as a value, since it's what is left of large parts that cancel, on which our codes have disagreed.", "By Löwdin's projections in the DFT code, Ir's d orbitals hold 6.90 electrons, and dxy + dx²−y² − (dxz + dyz)/2 − dz² is −0.14, with z along the axis of Vzz. These counts move charge from anions to cations, so they compare only between sites with like neighbours, and to about 0.03 electron. A positive imbalance makes Vzz more positive, but uneven p orbitals, which aren't counted, often outweigh it.", "The gradient at Ir is less sure than the known error says.", "At Ag1, Ag2, O1, O2 and O3, a coarser mesh of k-points may change the gradient by up to a quarter, or by 0.04 × 10²¹ V/m² where it is small.", "Where the asymmetry is near 1, Vzz's sign and axis say little.", "The remaining notes are on the crystal's structure and ground state.", "In its magnetic order, a distortion strains the crystal by up to 0.2%, which is averaged out in the structure that is given."]}, "run_times": {"this_property": ["r²SCAN single point with electric field gradients (30 atoms, 240 k-points, spin-polarised): 12 min on 16 vCPUs (Intel Xeon).", "r²SCAN single point with electric field gradients on a coarser k-mesh as a check (30 atoms, 144 k-points, spin-polarised): 4.5 min on 16 vCPUs (Intel Xeon).", "r²SCAN single point (30 atoms, 216 k-points, spin-polarised): 4.3 min on 16 vCPUs (Intel Xeon).", "Together these used 5.6 vCPU-hours."]}}